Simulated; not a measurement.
{"formula": "Fe2Ni5Al", "space_group": "I4/mmm", "property": "Bader charges", "method": {"name": "r²SCAN, with Bader's analysis of the density", "program": "our DFT code", "known_error": "In our tests on over 100 crystals, our DFT code's and VASP's mean charges of an element differed by 0.01 e in the median, and by about 0.3 e at most, in perchlorates, where our DFT code's match a calculation with all the electrons."}, "notes": ["Sites are numbered by element in the order of the structure's list, and are given only where an element's atoms differ by 0.05 e or more.", "A Bader charge is not an oxidation state: in a salt it's usually smaller, and in an alloy it also counts how the atoms share the space.", "Our own script averages the atoms' charges, and gives any maximum of the density on a bond between two like atoms of a non-metal or metalloid to those atoms.", "Electrons between the atoms, as in an electride, count as an atom's unless the density has a maximum there.", "The remaining notes are on the crystal's structure and ground state.", "r²SCAN puts the magnetic metals Cr, Fe and Co too low in energy beside many of their compounds, so one that has been made can seem unstable, most of all where that element is among its competing phases.", "r²SCAN can give a metal moments that are too large, or that the real one lacks, and can choose the wrong order."], "structure": {"cell": {"a": 3.554, "c": 14.037}, "sites": [["Fe", "4e", 0, 0, 0.2516], ["Ni", "2a", 0, 0, 0], ["Ni", "8g", 0, 0.5, 0.1251], ["Al", "2b", 0, 0, 0.5]], "relaxed_in": "r²SCAN", "starting_structure": "a calculated one from the Alexandria database"}, "values": {"mean_charges_e": {"Fe": 0.34, "Ni": -0.54, "Al": 2.01}, "charges_of_unlike_sites_e": {"Ni1": -0.67, "Ni2": -0.51}, "mean_basin_volumes_Å3": {"Fe": 10.5, "Ni": 12.5, "Al": 5.2}}, "ground_state": {"method": "r²SCAN", "program": "our DFT code", "energy_above_hull_meV_per_atom": 23, "magnetic_order": "ferromagnetic"}, "run_times": {"this_property": ["Our DFT code, r²SCAN single point with Bader charges (8 atoms, 1,024 k-points, spin-polarised): 1.9 min on 4 vCPUs (AMD EPYC)."]}}